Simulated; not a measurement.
{"formula": "Ti5RuRh4", "space_group": "P4/mmm", "property": "optical response and colour of a metal", "method": {"name": "r²SCAN", "program": "dft", "known_error": "In our tests on 21 metals, its reflectance near 633 nm missed the measured one by 4 percentage points in the median, but by 19 to 28 in copper, TiN and AuAl₂, and in an earlier test by 38 in VN."}, "notes": ["The spectrum is that of independent particles, without local fields or spin–orbit coupling. The free electrons' damping isn't calculated, but taken as 0.1 eV. The transitions between bands are smeared by 0.1 eV, and their lifetimes, which would smooth peaks and dips, are left out.", "A reflectance is a flat surface's at normal incidence, and the colour is that of its mirror reflection in daylight. They and ε are means over polarisations. The film is free-standing and has that mean ε, and the sunlight is AM1.5G. The sphere is far smaller than the wavelength, and a value for a range is a mean over photon energy. The dip is the lowest clear local minimum from 390 to 750 nm, and its place is only rough.", "The lowest plasmon is taken as the first energy at which ε₁ rises through zero with an ε₂ under 2, or under 5 if that zero is sharp. The strongest peak of energy loss can lie far higher. Over 8 eV ε₁ often grazes zero, so the plasmon can be many eV wide, and another zero could have counted. Its energy hasn't been tested against measurement."], "values": {"unscreened_plasma_energy_of_free_electrons_eV": 5.08, "least_unscreened_plasma_energy_over_polarisations_eV": 3.72, "polarisation_of_plasmon_and_onset": "across c", "lowest_plasmon_eV": 10.86, "interband_onset_eV": null, "reflectance_percent": {"450 nm": 50, "550 nm": 45, "633 nm": 45, "650 nm": 44}, "permittivity_at_633_nm": {"ε1": 7.4, "ε2": 16}, "dip_in_reflectance": {"wavelength_nm": 670, "reflectance_percent": 44}, "interband_ε2": {"0.5 eV": 56, "0.75 eV": 29, "1 eV": 19, "1.25 eV": 18, "1.5 eV": 17, "2 eV": 16, "3 eV": 23, "5 eV": 13}, "colour_CIELAB": {"L*": 73, "a*": 1, "b*": -4, "C*": 4}, "sunlight_absorbed_by_an_opaque_piece_percent": 44, "daylight_through_a_10_nm_film_percent": 26, "width_of_hyperbolic_range_eV": 0.0, "absorption_of_a_small_sphere_in_water_um2_per_um3": {"400 to 700 nm": 9.2, "700 to 1350 nm": 7.2}, "mean_interband_ε2_from_800_to_2500_nm": 25}, "structure": {"cell": {"a": 3.125, "c": 15.018}, "sites": [["Ti", "1a", 0, 0, 0], ["Ti", "2g", 0, 0, 0.1993], ["Ti", "2g", 0, 0, 0.4007], ["Ru", "1d", 0.5, 0.5, 0.5], ["Rh", "2h", 0.5, 0.5, 0.0999], ["Rh", "2h", 0.5, 0.5, 0.2987]], "relaxed_in": "r²SCAN", "starting_structure": "a calculated one from the Alexandria database"}, "ground_state": {"method": "r²SCAN", "program": "dft", "energy_above_hull_meV_per_atom": 33, "magnetic_order": "none"}, "notes_on_the_results": {"notes": ["The free electrons' plasma energy is 5.08 eV (5.6 across c and 3.7 along c). The plasmon is given for light polarised across c, where the crystal conducts best. That polarisation's ε₁ first rises through zero at 1.57 eV, but with an ε₂ of 14 that is too damped to count as a plasmon. The lowest zero that is sharp, or has little loss, is the plasmon at 10.86 eV.", "Up to 8 eV, the mean ε₂ of the transitions between bands has a local peak of 27 at 3.8 eV. For light polarised across c, the ε₂ of the transitions between bands is already over 1 at 0.3 eV, the lowest energy that is looked at, so no onset is given. A clear window, in which it stays under 1 just above the plasmon, is looked for only where the plasmon lies under 5 eV.", "At 633 nm, depending on the polarisation, it reflects 42% across c and 49% along c, a contrast of 7 points.", "Between 0.5 and 5 eV, a small sphere of it in water absorbs with its most prominent peak at 1.63 eV, where its cross-section for each volume is 10 μm² per μm³ and ε is 1.6 + 13i for the polarisation that absorbs most. By 5 eV that cross-section has risen further, to 35. The sphere's plasmon needs ε₁ near −3.5 and a small ε₂.", "From 1.26 eV to 1.57 eV, ε₁ is negative for one polarisation and positive for another, and that is the widest of several such stretches. But to count as hyperbolic it has to be larger in size than ε₂ in both, and no such range is 0.05 eV wide. Within that stretch it comes nearest at 1.40 eV, where ε is −3.8 + 16i across c and 2.0 + 26i along c."]}, "run_times": {"this_property": ["r²SCAN single point with independent-particle optics (10 atoms, 392 k-points, 174 bands, k·p interpolation between the k-points): 2.9 min on 4 vCPUs (AMD EPYC)."]}}